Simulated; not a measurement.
{"formula": "Ga3O3(PO4)", "space_group": "R3m", "property": "barrier to an ion's migration", "of": {"ion": "Ga", "charge": 3, "mechanism": "vacancy", "path": "the easiest"}, "method": {"name": "HSE06 in a supercell, on paths from nudged elastic bands in the learned potential PET-MAD", "program": "The DFT code, with UPET 0.3.1 and ASE 3.30 for the paths", "known_error": "In our tests on 21 barriers of charged defects in insulators, nearly all of them vacancies, HSE06 missed the measured one by 0.16 eV on average and was too low in 17, where r²SCAN missed by 0.13 eV; none of those had a charge of over 2, for which supercells err more."}, "notes": ["The barrier is the least energy, above the lowest form of one isolated vacancy, at which the hops that were found join into an endless path. The energy to make the vacancy, its binding to other defects, and zero-point motion are left out.", "The potential's own figures come from structures that the learned potential PET-MAD relaxed and DFT didn't. The potential was trained on r²SCAN, and has no notion of charge.", "HSE06 samples the supercell's whole zone with one special k-point.", "Within one search, any second potential only recalculates the energies, with no atom moved, and its figures aren't given here.", "The search follows a limited number of forms and hops, and can miss a lower path.", "Fixed settings of the search for hops, unless a run says otherwise: BFGS relaxes the defect's forms to 0.015 eV/Å or for 150 steps, whichever comes first. Each hop is first relaxed halfway along, in up to 5 of the roomiest ways past the atoms in between. Only hops that may bear on a barrier, and a few more, get a band, by one of those ways. Another way gets one only if its middle lies below that band's top, so a lower way can be missed. A band starts with 5 to 9 images between its ends, and has springs of 1 eV/Å² and the improved tangent. FIRE moves it to 0.3 eV/Å or for 25 steps, and then, with its top image climbing and looser limits for the others, to 0.04 eV/Å or for 80 steps. A band that passes a resting place is split there. A top image that hasn't settled is then moved on its own, by BFGS. A hop is given up if its ends relax to other places, if over 0.12 eV/Å is left on its top image, or if an atom jumps over 2.2 Å between images. In a larger cell BFGS relaxes each form and saddle to 0.01 eV/Å or for 110 steps, with a saddle kept from moving along its unstable mode, or along its band if none is found. It counts as lost there if its fastest atom's distance to one of its 4 nearest neighbours changes by over 0.3 Å. Any band still running 120 minutes into the search is stopped, and so is any relaxation at 180 minutes.", "Fixed settings of the denser bands in PET-MAD: up to 12 hops that still have no saddle, and may decide the easiest path or the barrier that was asked for, get such bands from two starts, and keep the lower. Those have 7 to 35 images between their ends, whatever number the run has set, and springs of 5 eV/Å². FIRE moves them whole for up to 250 steps, and only then do their top images climb, by BFGS. They are given up 220 minutes into the search, and in this potential the search's other two limits on time are 180 minutes longer than usual.", "Fixed settings of DFT's correction of a hop: it takes up to 10 quasi-Newton steps, which start from the potential's force constants and move no atom over 0.2 Å. They end once the next is predicted to change the energy by under 0.02 eV, or 0.06 after the last that is allowed, and that change is added. A saddle whose first forces reach 0.15 eV/Å (rms) is also tested by a step off it, if any step is left. HSE06 takes its own such steps after the semilocal functional's, from that one's geometry and force constants wherever it has settled the cell.", "The remaining notes are on the crystal's structure and ground state.", "The gap in r²SCAN is typically 20 to 30% too narrow, by our tests."], "caution": "Some of these results are doubtful; see the notes after them.", "structure": {"cell": {"a": 7.904, "c": 6.739}, "sites": [["Ga", "9b", 0.1299, 0.8701, 0], ["P", "3a", 0, 0, 0.5894], ["O", "3a", 0, 0, 0.8238], ["O", "9b", 0.207, 0.793, 0.772], ["O", "9b", 0.2265, 0.7735, 0.1965]], "relaxed_in": "r²SCAN", "starting_structure": "a measured one from the Crystallography Open Database"}, "values": {"barrier_eV": 0.74, "path_crosses_the_crystal": "in all three directions", "hops_calculated_in_DFT": [{"between": "two Ga sites", "length_Å": 3.32, "saddle_above_the_lowest_form_eV": 0.74}], "neighbours_of_the_moving_ion": {"at_the_limiting_saddle": "3 O at 1.73 to 1.87 Å", "nearest_other_atom_there": "O at 2.42 Å", "nearest_O_there_had_they_not_moved": "1.43 to 1.92 Å", "nearest_O_when_it_is_on_its_lattice_site": "5 at 1.86 to 2.14 Å"}, "by_the_learned_potential_alone": {"barrier_without_size_correction_eV": null, "energies_along_the_limiting_hop_without_size_correction_eV": [0.0, 0.19, 0.92, 0.62, 0.53, 0.78, 0.41, 0.25, 0.14, 0.0], "limiting_hop_bows_by_Å": 0.7}}, "ground_state": {"method": "r²SCAN", "program": "dft", "energy_above_hull_meV_per_atom": 0, "magnetic_order": "none"}, "notes_on_the_results": {"notes": ["The supercell has 88 atoms and repeats every 10.2 Å, with the crystal's lattice held. The vacancy is made by removing Ga³⁺, against a uniform background charge, so no polaron goes with it. A real vacancy may take a lower charge than that. The lattice is r²SCAN's, and HSE06's own could give another barrier. The potential has no notion of charge, so its own energies may be those of another charge.", "The barrier isn't corrected for the strain between the defect and its periodic copies, which is often worth 0.1 eV. The potential's correction, from a cell of 264 atoms (13.5 Å), wasn't applied, since its energies shift there against each other by up to 0.27 eV, which is more than strain would explain, so the cell's size may matter more than usual. With the larger cell's energies, the potential's own barrier would go from 0.92 to 0.65 eV. No elastic band was run there, and its forms and saddles were only relaxed again, so one of them may have turned into another. By a sum over point charges, the charge's interaction with its copies makes the barrier too high by about 0.9 eV divided by the static permittivity, which wasn't calculated.", "In the potential, and before any correction for the cell's size, the limiting hop has a resting place on the way, 0.39 eV below the saddle.", "For comparison, r²SCAN by the DFT code puts the limiting saddle 0.72 eV above the same form of the vacancy, in the same supercell, where HSE06 has 0.74.", "On the vacancy as r²SCAN had relaxed it, HSE06 found forces of 0.17 eV/Å (rms), and took 1 step, which moved atoms by up to 0.03 Å. On the saddle as r²SCAN had relaxed it, HSE06 found forces of 0.15 eV/Å (rms), and took 1 step, which moved atoms by up to 0.03 Å.", "Of 2 candidate hops, the potential has a finished band for 1. Those with no finished band include one of 3.08 Å along a, whose roughly relaxed middle lies at 3.09 eV.", "The limiting hop has another hump, at 0.78 eV in the potential, which DFT didn't calculate, so the barrier may be higher.", "The potential's own barrier has no value, since the top of a hop that may decide the barrier changes from 0.92 to 0.65 eV between supercells of 88 and 264 atoms. Taken as they stand, its energies give 0.92 eV in this supercell."]}, "run_times": {"this_property": ["HSE06 single point, 5 runs: from 10 s (11 atoms, 3×3×3 k-mesh) to 48 s (87 atoms, 1 k-point, charged cell) on 16 vCPUs (AMD EPYC), summing to 3.2 min.", "r²SCAN single point, 11 runs: from 5 s (11 atoms, 3×3×3 k-mesh) to 28 s (87 atoms, 1 k-point, charged cell) on 4 vCPUs (AMD EPYC), summing to 4.2 min.", "The learned potential PET-MAD, relaxations and nudged elastic bands for a vacancy's hops, then single points of the smaller cell in PET-OMat (87 atoms, at least 1 path, minima and saddles relaxed again with 263 atoms): 12 min on 16 vCPUs (AMD EPYC).", "The learned potential PET-MAD, finite-difference Hessian to precondition DFT's steps, 2 runs (87 atoms): 1.8 to 1.9 min each on 4 vCPUs (AMD EPYC).", "Together these used 4.5 vCPU-hours."]}}